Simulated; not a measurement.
{"formula": "SnO", "space_group": "P4/nmm", "property": "a dopant's or impurity's charge states, levels and formation energy", "of": {"defect": "Br on O's site"}, "series": ["Guests on O's site in SnO (P4/nmm)", "Br on O's site in different crystals"], "results": {"r²SCAN+rVV10": {"method": {"name": "r²SCAN+rVV10 supercell at one k-point, searched from several starting structures in PBEsol, corrected for its size, and set against HSE06's band edges, with the energies of the states that are stable or nearly so from a larger supercell of 100 atoms at four k-points", "program": "VASP 6.6.1 for the supercells and the alignment of the band edges, and our DFT code for the host's permittivities, gap in HSE06 and competing phases, with our own scripts for the search, the relaxations and the size correction", "known_error": "As it's run here, 16 levels of single donors were 0.12 eV from measured ones on average, or 39% of their mean depth. It gave no value for 4 more, which may be the harder ones. For impurities of all sorts it missed our pass mark in Ge, since it lacked over a fifth of the levels and it often mistook the change from one guest to another: 29 levels were 24% of the gap off on average, and mostly too high. The tests of the method as it's run here weren't blind: the calculation, and our rules for which values count, were refined after results on those cases had been seen, though nothing was fitted to them. With earlier builds and no larger supercell, a blind test missed our pass mark on 20 donors, whose depths were 0.15 eV from measured ones on average (75% of the mean depth). Formation energies were checked only for 8 interstitial 3d metals in Si, and were 0.43 eV (16%) from measured ones on average, and mostly too low.", "formation_energies": "They are VASP's, all lowered by 0.15 eV, which is our DFT code's difference from it on single points at a charge of +1, each with its own elements. That is because VASP's PAW files here are lighter."}, "values": {"host_band_gap_in_HSE06_eV": 0.27, "stable_charges": [1, 0], "transition_levels": [{"charges": "+1/0", "rests_on": "a hydrogen-like model with r²SCAN's band mass", "above_valence_band_eV": 0.26, "below_conduction_band_eV": 0.01, "kind": "shallow donor"}], "formation_energy_with_fermi_level_at_valence_band_top_eV": {"+1": 2.67, "0": 2.93}, "formation_energy_with_fermi_level_in_mid_gap_eV": 2.81, "growth_for_these_energies": {"favours_the_defect": "most", "chemical_potentials_from_elements_at_0_K_eV": {"Br": -1.25, "O": -2.93}, "in_equilibrium_with": ["the phases into which the crystal would decompose, in its place", "solid SnBr₂ from the Materials Project", "solid SnO₂ from the Materials Project"]}}, "bader_charges": {"method": "Bader's partition of r²SCAN+rVV10's density in our DFT code, on VASP's structures and spins, in units of e. They are usually much smaller than formal charges.", "by_the_cell's_charge": {"+1": {"guest": -0.56, "atom_that_it_replaces": -1.33, "nearest_neighbours": [{"element": "Sn", "count": 4, "mean_charge": 1.22, "in_the_perfect_crystal": 1.33}, {"element": "O", "count": 4, "mean_charge": -1.32, "in_the_perfect_crystal": -1.33}]}}}, "second_code": {"method": "Our DFT code repeated the stable states in r²SCAN+rVV10 as single points on VASP's structures and spins, with its own PAW files and its own energies of the elements. It then searched each for a lower electronic state, with the spin free and the atoms held. The structures, the band edges, any change in a larger supercell and any hydrogen-like estimate are taken from the first calculation, so those aren't checked.", "formation_energy_from_the_elements_in_mid_gap": {"VASP_eV": 4.64, "dft_eV": 4.49, "difference_as_percent": -3.2}, "search_by_charge": {"+1": "It found no state more than 0.05 eV lower."}}}, "HSE06": {"method": {"name": "HSE06 supercell at one k-point, with the atoms relaxed from where r²SCAN+rVV10 left them after a search in PBEsol, and corrected for its size, with r²SCAN+rVV10's changes of energy in a larger supercell of 100 atoms at four k-points", "program": "Our DFT code, after the semilocal runs in VASP 6.6.1, with our own scripts for the search, the relaxations and the size correction", "known_error": "As it's run here, 19 levels of single donors were 0.10 eV from measured ones on average, or 32% of their mean depth. It gave no value for 1 more, which may be the harder ones. For impurities of all sorts it missed our pass mark in Ge, since it lacked over a fifth of the levels and it often mistook the change from one guest to another: 30 levels were 24% of the gap off on average, and mostly too high. The tests of the method as it's run here weren't blind: the calculation, and our rules for which values count, were refined after results on those cases had been seen, though nothing was fitted to them. With an earlier build of VASP, no larger supercell and the atoms held, a blind test missed our pass mark on 20 donors, whose depths were 0.13 eV from measured ones on average (59% of the mean depth)."}, "values": {"host_band_gap_eV": 0.33, "stable_charges": [1, 0], "transition_levels": [{"charges": "+1/0", "rests_on": "a hydrogen-like model with r²SCAN's band mass", "above_valence_band_eV": 0.32, "below_conduction_band_eV": 0.01, "kind": "shallow donor"}]}}, "DD-RSH-CAM": {"method": {"name": "DD-RSH-CAM supercell at one k-point, with the atoms relaxed from where r²SCAN+rVV10 left them after a search in PBEsol, and corrected for its size, with r²SCAN+rVV10's changes of energy in a larger supercell of 100 atoms at four k-points", "program": "Our DFT code, after the semilocal runs in VASP 6.6.1, with our own scripts for the search, the relaxations and the size correction", "known_error": "As it's run here, 20 levels of single donors were 0.15 eV from measured ones on average, or 50% of their mean depth, and mostly too deep. For impurities of all sorts it missed our pass mark in Ge, since it lacked over a fifth of the levels and it often mistook the change from one guest to another: 30 levels were 23% of the gap off on average, and mostly too high. The tests of the method as it's run here weren't blind: the calculation, and our rules for which values count, were refined after results on those cases had been seen, though nothing was fitted to them. With an earlier build of VASP, no larger supercell and the atoms held, a blind test missed our pass mark on 17 donors, whose depths were 0.19 eV from measured ones on average (79% of the mean depth)."}, "values": {"host_band_gap_eV": 0.56, "stable_charges": [1, 0], "transition_levels": [{"charges": "+1/0", "rests_on": "a hydrogen-like model with r²SCAN's band mass", "above_valence_band_eV": 0.55, "below_conduction_band_eV": 0.01, "kind": "shallow donor"}]}}}, "agreement": "The functionals r²SCAN+rVV10, HSE06 and DD-RSH-CAM agree that this defect can turn positive (a donor level), and that it is stable at a charge of +1 and 0. A level counts here however deep it is, and needn't dope the crystal. The one level that can be compared is (+1/0): r²SCAN+rVV10, HSE06 and DD-RSH-CAM make it shallow by the same hydrogen-like model, and differ by 2% of the gap. These results aren't independent: the hybrids start from r²SCAN+rVV10's structures and spins, or from each other's, and try no other charge, and r²SCAN+rVV10 takes HSE06's band edges.", "formation_energy_from_the_elements_in_mid_gap": {"about": "The guest comes from its element at 0 K, and any atom that it replaces returns to its own, so no compound limits their chemical potentials. The Fermi level is in the middle of HSE06's gap, and each method has its own lowest charge there. The elements have r²SCAN's structures and magnetic orders in each method, but for weak moments and moves worth under 0.05 eV, and any change that r²SCAN found in a larger supercell is added in each. Unless it's noted otherwise, the r²SCAN and rev-vdW-DF2 values are VASP's, shifted by our DFT code's difference from it on single points in r²SCAN. The HSE06 value comes from the same code and supercells as its levels, with no dispersion forces. The rev-vdW-DF2 value comes from single points in VASP on r²SCAN's structures and spins, at each charge within 0.5 eV of the lowest in r²SCAN. HSE06's and rev-vdW-DF2's formation energies haven't been checked against measurements.", "r²SCAN+rVV10": {"program": "VASP, shifted towards our DFT code", "charge": 1, "energy_eV": 4.49}, "HSE06": {"program": "our DFT code", "charge": 1, "energy_eV": 4.22, "by_charge_with_fermi_level_at_valence_band_top_eV": {"+1": 4.05}}, "rev-vdW-DF2": {"program": "VASP, shifted towards our DFT code", "charge": 1, "energy_eV": 4.71}, "agreement": {"on_the_sign": "they agree", "spread_eV": 0.49, "spread_as_percent_of_the_mean_size": 11}}, "explaining_quantities": {"about": "These are for the first supercell, and the charges that came out stable, except those whose energy is only an estimate. Each functional relaxes from the last one's structure, and stops once it's predicted to gain under 8 meV more (16 in r²SCAN, after its first step), so distances may be a few hundredths of an Å off its own minimum, or still the last one's. One k-point can split bonds that should be equal, by as much as 6% for a soft centre in a narrow gap, and so a splitting of that size doesn't show a real distortion. A guest's move off its site may be false too. Orbitals are Kohn–Sham ones at the supercell's one k-point, which misses the band edges, and count from that functional's own valence-band top with no correction for the cell's charge, so they aren't transition levels. The nearest atoms needn't all be bonded.", "host_band_edges_on_r²SCAN+rVV10's_structure_with_the_mean_potentials_aligned": {"r²SCAN+rVV10": {"valence_band_top_eV": 0.0, "conduction_band_bottom_eV": 0.03}, "HSE06": {"valence_band_top_eV": -0.16, "conduction_band_bottom_eV": 0.11}}, "host_static_permittivity_in_r²SCAN_principal_values": [12.6, 22.2, 22.2], "r²SCAN+rVV10": {"moments_and_shares": "within VASP's atomic spheres", "nearest_atoms_of_the_replaced_atom_Å": {"Sn": [2.22, 2.22, 2.22, 2.22], "O": [2.68, 2.68, 2.68, 2.68]}, "by_charge": {"+1": {"nearest_atoms_Å": {"Sn": [2.68, 2.68, 2.74, 2.74], "O": [2.8, 2.87, 2.89, 3.01]}, "guest_off_its_site_Å": 0.29, "largest_move_of_a_host_atom_Å": 0.69, "the_cell's_moment_μB": 0, "highest_filled_orbital": {"eV": -0.3, "percent_on_the_guest": 2}, "lowest_empty_orbital": {"eV": 0.86, "percent_on_the_guest": 2}}}}, "HSE06": {"moments_and_shares": "Hirshfeld's and Voronoi's, in our DFT code", "nearest_atoms_of_the_replaced_atom_Å": {"Sn": [2.21, 2.21, 2.21, 2.21], "O": [2.68, 2.68, 2.68, 2.68]}, "by_charge": {"+1": {"nearest_atoms_Å": {"Sn": [2.7, 2.71, 2.73, 2.78], "O": [2.85, 2.92, 2.95, 3.02]}, "guest_off_its_site_Å": 0.24, "largest_move_of_a_host_atom_Å": 0.67, "the_cell's_moment_μB": 0, "highest_filled_orbital": {"eV": -0.33, "percent_on_the_guest": 2}, "lowest_empty_orbital": {"eV": 1.25, "percent_on_the_guest": 2}}}}, "DD-RSH-CAM": {"moments_and_shares": "Hirshfeld's and Voronoi's, in our DFT code", "nearest_atoms_of_the_replaced_atom_Å": {"Sn": [2.2, 2.2, 2.2, 2.2], "O": [2.68, 2.68, 2.68, 2.68]}, "by_charge": {"+1": {"nearest_atoms_Å": {"Sn": [2.73, 2.74, 2.75, 2.8], "O": [2.88, 2.96, 2.99, 3.04]}, "guest_off_its_site_Å": 0.21, "largest_move_of_a_host_atom_Å": 0.69, "the_cell's_moment_μB": 0, "highest_filled_orbital": {"eV": -0.3, "percent_on_the_guest": 3}, "lowest_empty_orbital": {"eV": 1.49, "percent_on_the_guest": 2}}}}}, "structure": {"host": {"relaxed_in": "r²SCAN+rVV10", "relaxed_by": "our DFT code", "origin_choice": 2, "cell": {"a": 3.795, "c": 4.767}, "sites": [["Sn", "2c", 0.25, 0.25, 0.2403], ["O", "2a", 0.75, 0.25, 0]], "starting_structure": "a measured one from the Crystallography Open Database"}, "defect_in_r²SCAN+rVV10": {"supercell_vectors_Å": [[7.589, -3.795, 4.767], [3.795, 7.589, -4.767], [-3.795, 7.589, 4.767]], "the_16_nearest_atoms_from_the_guest_by_charge_Å": {"+1": [["Sn", -2.27, 0.13, 1.42], ["Sn", 0.56, -2.12, -1.54], ["Sn", 0.21, 2.38, -1.34], ["Sn", 2.46, 0.27, 1.18], ["O", -2.22, -1.66, 0.35], ["O", -1.69, 2.3, -0.22], ["O", 2.22, -1.83, -0.21], ["O", 2.18, 2.08, -0.05], ["O", 0.06, -3.52, -0.03], ["O", -3.74, 0.41, -0.06], ["Sn", 0.1, -1.59, 3.56], ["Sn", -1.66, 0.13, -3.61], ["O", 0.29, 4.04, -0.01], ["O", 4.12, 0.16, -0.12], ["Sn", -1.8, -3.55, 1.15], ["Sn", 2.05, 0.18, -3.62]]}}}, "notes": {"on all the methods": ["Charges from +1 to −3 were calculated, in a supercell of 48 atoms whose images lie 9.7 Å apart. There, at one mean-value k-point, away from Γ, VASP relaxed 48 defect structures with PBEsol, and then, with r²SCAN+rVV10, the best at each charge that the defect held. A relaxation stops, often at its first step in the second functional, once it is predicted to gain under 4 meV more in the first or 8 meV in the second (16 after its first step), and that gain is counted. One that runs out of steps may have up to 50 meV left. The size correction (after Kumagai and Oba) uses a static permittivity of 13 to 22 by axis. That permittivity may not be converged. Of the structures in PBEsol, 24 began from random distortions, at charges of +1 and 0. Where PBEsol left other forms near the best there, the lowest few were relaxed in r²SCAN+rVV10 too. Last, two in PBEsol began from the best structure of a nearby charge. That stage, with its finds carried to nearby charges, lowered the first supercell's own state by 0.09 eV at +1.", "With so narrow a gap in r²SCAN the bands are far from parabolic, so the band mass is rough, and so is a shallow level's depth.", "Only the nearest neighbours are listed, so longer bonds may be left out.", "Every value leaves out spin–orbit coupling.", "The host was relaxed with its symmetry kept. On a coarser k-mesh that both codes took, VASP's gap with the supercell's PAW files differs from our DFT code's in HSE06 by +0.017 eV (+6.2%), and in DD-RSH-CAM by +0.030 eV (+8.4%).", "DD-RSH-CAM's share of exact exchange comes from the electronic permittivity in r²SCAN, and wasn't made self-consistent. Fitted to the screening in the random-phase approximation on r²SCAN's bands, its inverse range is 1.30 Å⁻¹.", "The search can still miss a lower structure. In 91 settled defects of a random sample, twelve further random starting structures at each charge that they held lowered the least energy at some Fermi level by over 0.1 eV in 11, in r²SCAN's first supercell. The median of those falls was 0.4 eV (17% of the gap), and the largest 1.9 eV. Counting unstable charges too, 27 of 424 states fell by over 0.1 eV. This record's values include no such further random structures.", "At a charge of +1, the stage with random starts replaced the search's earlier state, for a gain of under 0.5 eV. That earlier state didn't go on to any larger supercell or hybrid, where it could be the lower. ", "To scale any error here, 0.1 eV is 37% of this crystal's gap in HSE06. The tests and other runs of ours that the methods' notes cite mostly used earlier builds of the programs."], "on r²SCAN+rVV10": ["Aligned by the mean electrostatic potential, HSE06's valence-band top lies 0.16 eV below r²SCAN+rVV10's, and its conduction-band bottom 0.08 eV above r²SCAN+rVV10's, whose gap is 0.03 eV with the supercell's settings. Since its bands meet or nearly do, r²SCAN+rVV10's edges needn't be the same states as HSE06's, so whatever rests on them is rough. Unless it is said below, a deep level stays put while those edges move, so its depth changes by that edge's shift.", "With r²SCAN+rVV10, VASP also relaxed the states that are stable or nearly so in a larger supercell, of 100 atoms whose images lie 12.3 Å apart, and corrected them likewise. That changed their energies by −0.14 eV at +1. In that cell they and the perfect crystal were last relaxed with four k-points in place of one, which by itself changed their energies by up to 0.01 eV. The results include those changes, while the structures are the first cell's. Any other charge takes the change of the nearest one that was repeated. Counting from the valence-band top, the first cell alone gave (+1/0) shallow, about 0.011 eV from the conduction-band bottom by a hydrogen-like model. A still larger cell might move the formation energy by up to as much again, either way.", "The level (+1/0) is shallow: no deeper state of its electron was found by a search that began in PBEsol, and a hydrogen-like model with a calculated band mass of 0.28 free-electron masses binds it by roughly 0.011 eV.", "At a charge of +1, it has 4 Sn at 2.68 to 2.74 Å and 4 O at 2.80 to 3.01 Å, where O had 4 Sn at 2.22 Å and 4 O at 2.68 Å, and lies 0.3 Å off the site.", "These energies put the crystal 40 meV per atom above its competing phases of other formulas, so it is taken as level with them, which narrows the chemical potentials' range or fixes them.", "With the Fermi level at the valence-band top, the formation energy is 4.41 eV at a charge of −1, 5.47 eV at −2 and 6.39 eV at −3. By these runs those charges are never stable, and in a larger cell the defect may not keep them.", "Br₂ and O₂ are taken as no richer than at 1000 K and 1 bar, and all else is at 0 K.", "The supercell's shape and volume were held, and the strain around this Br reaches its images, so the formation energies may be too high or too low.", "The chemical potentials rest on energies at 0 K in r²SCAN+rVV10, by our DFT code, of the elements, the host and any competing phases, each relaxed within its symmetry and searched for lower magnetic states in small cells. Those phases were picked from lists of known and predicted crystals by earlier calculations and learned potentials' estimates, so one may have been missed. Unmeasured cells that seem to be only the host with a little of the guest weren't counted."], "on HSE06": ["Our DFT code then relaxed the perfect cell and five of the defect's structures in HSE06, on the same lattice but without dispersion forces. The perfect cell's atoms moved by up to 0.02 Å, which gained 0.05 eV, and the defect's structures were given the same moves beforehand. The valence-band top and the gap of 0.33 eV are HSE06's by our DFT code for the crystal's own cell, whose atoms were relaxed likewise, but on a k-mesh and with its symmetry kept. That widened the gap by 0.06 eV.", "At each structure's end our DFT code searched for a lower electronic state, with the net spin free. The atoms were held in that search, so it can miss a state that is lower only once they have moved. For the states that count it found none more than 0.03 eV lower.", "With r²SCAN+rVV10, VASP also relaxed the states that are stable or nearly so in a larger supercell, of 100 atoms whose images lie 12.3 Å apart, and corrected them likewise. That changed their energies by −0.14 eV at +1. In that cell they and the perfect crystal were last relaxed with four k-points in place of one, which by itself changed their energies by up to 0.01 eV. HSE06 wasn't run in that cell, and its energies at those charges are given the same changes. Any other charge takes the change of the nearest one that was repeated.", "As the Fermi level rises through the gap, the defect's charge goes from +1 to 0. (+1/0) is shallow: no deeper state of its electron was found, and a hydrogen-like model with a calculated band mass of 0.28 free-electron masses binds it by roughly 0.011 eV. No negative state was found to be stable in the gap.", "Counting from the valence-band top, the study from r²SCAN+rVV10's energies, in HSE06's gap of 0.27 eV on r²SCAN's structure, has (+1/0) shallow, about 0.011 eV from the conduction-band bottom by a hydrogen-like model.", "At a charge of +1, it has 4 Sn at 2.70 to 2.78 Å and 4 O at 2.85 to 3.02 Å, where O had 4 Sn at 2.21 Å and 4 O at 2.68 Å.", "The defect's own relaxation in HSE06 gained 0.06 eV at +1, 0.02 eV at 0, 0.03 eV at −1, 0.06 eV at −2 and 0.08 eV at −3.", "A shallow level's depth isn't the hybrid's own, since the model takes the mass and permittivity that the study in r²SCAN used."], "on DD-RSH-CAM": ["Our DFT code then relaxed the perfect cell and five of the defect's structures in DD-RSH-CAM, on the same lattice but without dispersion forces. The perfect cell's atoms moved by up to 0.03 Å, which gained 0.26 eV, and the defect's structures were given the same moves beforehand. The valence-band top and the gap of 0.56 eV are DD-RSH-CAM's by our DFT code for the crystal's own cell, whose atoms were relaxed likewise, but on a k-mesh and with its symmetry kept. That widened the gap by 0.20 eV. DD-RSH-CAM's share of exact exchange falls from 100% at short range to 13% at long range, which is the inverse of the crystal's electronic permittivity, and is half way between at 0.4 Å.", "At each structure's end our DFT code searched for a lower electronic state, with the net spin free. The atoms were held in that search, so it can miss a state that is lower only once they have moved. For the states that count it found none more than 0.03 eV lower.", "With r²SCAN+rVV10, VASP also relaxed the states that are stable or nearly so in a larger supercell, of 100 atoms whose images lie 12.3 Å apart, and corrected them likewise. That changed their energies by −0.14 eV at +1. In that cell they and the perfect crystal were last relaxed with four k-points in place of one, which by itself changed their energies by up to 0.01 eV. DD-RSH-CAM wasn't run in that cell, and its energies at those charges are given the same changes. Any other charge takes the change of the nearest one that was repeated.", "As the Fermi level rises through the gap, the defect's charge goes from +1 to 0. (+1/0) is shallow: no deeper state of its electron was found, and a hydrogen-like model with a calculated band mass of 0.28 free-electron masses binds it by roughly 0.011 eV. No negative state was found to be stable in the gap (though the crossing (+1/−1) lies only 0.43 eV inside the conduction band).", "Counting from the valence-band top, the study from r²SCAN+rVV10's energies, in HSE06's gap of 0.3 eV, has (+1/0) shallow, about 0.011 eV from the conduction-band bottom by a hydrogen-like model.", "At a charge of +1, it has 4 Sn at 2.73 to 2.80 Å and 4 O at 2.88 to 3.04 Å, where O had 4 Sn at 2.20 Å and 4 O at 2.68 Å.", "The defect's own relaxation in DD-RSH-CAM gained 0.15 eV at +1, 0.04 eV at 0, 0.16 eV at −1 and 0.24 eV at −3.", "These further numbers aren't settled. A state at a charge of −2 isn't counted, since in the hybrid even the atoms far from the defect moved a long way. If it is counted, then by DD-RSH-CAM's own states, at +1, 0, −1, −2 and −3, the uncounted state at a charge of −2 misses being stable by 1.30 eV.", "A shallow level's depth isn't the hybrid's own, since the model takes the mass and permittivity that the study in r²SCAN used. In our tests on oxides of Zn, Cd or main-group metals, DD-RSH-CAM's gap was usually wider than the measured one, in nine of them by 0.7 eV on average. So this gap may be too wide, and levels may lie nearer one edge or both than is given."]}, "run_times": ["HSE06 single point, with a search for lower states, in our DFT code (48 atoms): 163 s on 8 vCPUs (AMD EPYC).", "HSE06 relaxation, with a search for lower states, in our DFT code, 7 runs (48 atoms): 127 to 1,207 s each on 8 vCPUs (AMD EPYC, Intel Xeon).", "HSE06 band edges of the host in our DFT code (4 atoms): 5 s on 16 vCPUs (AMD EPYC).", "HSE06 relaxation of the host's own cell in our DFT code (4 atoms): 30 s on 8 vCPUs (Intel Xeon).", "HSE06 band edges of the host in our DFT code (4 atoms): 15 s on 8 vCPUs (AMD EPYC).", "DD-RSH-CAM single point, with a search for lower states, in our DFT code (48 atoms): 249 s on 8 vCPUs (AMD EPYC).", "DD-RSH-CAM relaxation, with a search for lower states, in our DFT code, 7 runs (48 atoms): 233 to 3,649 s each on 8 vCPUs (AMD EPYC, Intel Xeon).", "DD-RSH-CAM band edges of the host in our DFT code (4 atoms): 12 s on 16 vCPUs (AMD EPYC).", "DD-RSH-CAM relaxation of the host's own cell in our DFT code (4 atoms): 20 s on 8 vCPUs (AMD EPYC).", "DD-RSH-CAM band edges of the host in our DFT code (4 atoms): 45 s on 8 vCPUs (Intel Xeon).", "HSE06 single point of a reference in our DFT code, 2 runs (2 to 4 atoms): 10 to 15 s each on 8 vCPUs (AMD EPYC).", "r²SCAN+rVV10 single point, with a search for lower states, in our DFT code, 2 runs (48 atoms): 29 to 93 s each on 8 vCPUs (AMD EPYC, Intel Xeon).", "r²SCAN+rVV10 single point of a reference in our DFT code, 2 runs (2 to 4 atoms): 4 to 19 s each on 8 vCPUs (AMD EPYC)."]}